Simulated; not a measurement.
{"formula": "TeO2", "space_group": "P4_12_12", "property": "point defect", "of": {"defect": "Sn on Te's site"}, "method": {"name": "DD-RSH-CAM supercell at one k-point, with the atoms relaxed from where r²SCAN left them after a search in PBEsol, and corrected for its size, with r²SCAN's changes of energy in a larger supercell of 96 atoms", "program": "VASP 6.6.1, with our DFT code for the band gap and the permittivities, and pydefect 0.10.1 for the correction", "known_error": "This sort of defect wasn't checked systematically, but donors' levels deeper than 0.1 eV were 0.4 eV from measured ones on average, and anion vacancies' 0.2 eV; those tests had no larger supercell and no relaxation in the hybrid."}, "notes": ["Charges from 0 to −2 were calculated, in a supercell of 48 atoms whose images lie 9.7 Å apart. There, at one mean-value k-point, away from Γ, VASP relaxed nine defect structures with PBEsol, and then, with r²SCAN, the best at each charge that the defect held. A relaxation stops, often at its first step in the second functional, once it is predicted to gain under 4 meV more in the first or 8 meV in the second, and that gain is counted. One that runs out of steps may have up to 50 meV left. The size correction (after Kumagai and Oba) uses a static permittivity of 20 to 24 by axis.", "Only the nearest neighbours are listed, so longer bonds may be left out.", "The remaining notes are on the crystal's structure and ground state.", "The gap in r²SCAN is typically 20 to 30% too narrow, by our tests."], "caution": "Some of these results are doubtful; see the notes after them.", "structure": {"cell": {"a": 4.845, "c": 7.704}, "sites": [["Te", "4a", 0.0299, 0.0299, 0], ["O", "8b", 0.1388, 0.262, 0.184]], "relaxed_in": "r²SCAN", "starting_structure": "a measured one from the Crystallography Open Database"}, "values": {"host_band_gap_eV": 4.94, "stable_charges": [0, -1, -2], "further_charges_may_be_stable": true, "transition_levels": [{"charges": "0/-1", "above_valence_band_eV": 2.68, "below_conduction_band_eV": 2.25}, {"charges": "-1/-2", "above_valence_band_eV": 2.7, "below_conduction_band_eV": 2.23}], "capture_of_a_carrier": {"charge_before": -1, "captures": "hole", "zero_phonon_line_eV": 2.68, "relaxation_energy_eV": 1.25, "mean_phonon_energy_meV": 55, "huang_rhys_factor": 22.7, "classical_barrier_to_nonradiative_capture_eV": 0.41, "emission_peak_if_radiative_eV": 1.43, "emission_width_at_300_K_eV": 0.7}}, "ground_state": {"method": "r²SCAN", "program": "our DFT code", "energy_above_hull_meV_per_atom": 0, "magnetic_order": "none"}, "notes_on_the_results": {"notes": ["VASP then relaxed the perfect cell and three of the defect's structures in DD-RSH-CAM, on the same lattice. The perfect cell's atoms moved by up to 0.05 Å, which gained 0.70 eV, and the defect's structures were given the same moves beforehand. The valence-band top is the perfect cell's highest level, moved by r²SCAN's step from its k-point to the true top. The gap of 4.94 eV is DD-RSH-CAM's by our DFT code on r²SCAN's structure, plus the 0.03 eV by which relaxing widened it at the cell's k-point. These values leave out spin–orbit coupling, which narrows the ground state's gap by 0.09 eV. DD-RSH-CAM's share of exact exchange falls from 100% at short range to 20% at long range, which is the inverse of the crystal's electronic permittivity, and is half way between at 0.4 Å.", "With r²SCAN, VASP also relaxed the states that are stable or nearly so in a larger supercell, of 96 atoms whose images lie 12.4 Å apart, and corrected them likewise. That changed their energies by −0.11 eV at 0, +0.04 eV at −1 and +0.04 eV at −2. DD-RSH-CAM wasn't run in that cell, and its energies at those charges are given the same changes. A still larger cell might move a level by up to as much again, either way.", "As the Fermi level rises through the gap, the defect's charge goes from 0 to −1, then −2. (0/−1) lies 2.68 eV above the valence-band top and 2.25 eV below the conduction-band bottom. (−1/−2) lies 2.70 eV above the valence-band top and 2.23 eV below the conduction-band bottom. No positive state was found to be stable in the gap.", "Counting from the valence-band top, the study from r²SCAN's energies, in HSE06's gap of 4.2 eV, has (0/−1) at 2.26 eV; (−1/−2) at 2.34 eV. That puts (0/−1) 1.90 eV and (−1/−2) 1.81 eV below HSE06's conduction-band bottom.", "At a charge of −2, it has 4 O at 2.10 to 2.31 Å, where Te had 4 O at 1.85 to 2.10 Å. At a charge of −1, with one unpaired electron and 54% of the atoms' spin on one Sn, it has 4 O at 1.99 to 2.13 Å, where Te had 4 O at 1.85 to 2.10 Å. At a charge of 0, it has 4 O at 1.92 to 1.98 Å, where Te had 4 O at 1.85 to 2.10 Å, and lies 0.3 Å off the site.", "The defect's own relaxation in DD-RSH-CAM gained 0.09 eV at 0, 0.01 eV at −1 and 0.03 eV at −2.", "At a charge of −1 the defect can capture a hole from the valence-band top, which frees 2.68 eV. The atoms then move, by 4.8 amu^½ Å in mass-weighted distance, and give 1.25 eV to phonons, so the emission peaks at 1.43 eV. Of that relaxation, 0.34 eV is the correction for the cell's size, mostly for the ions' polarisation beyond it. The motion and its forces are only those within the cell. By the forces that set off that motion, the phonons' mean energy is 55 meV, and so the Huang–Rhys factor is 23. That makes the band 0.62 eV wide at half its height in the cold, and 0.70 eV at 300 K. The two states' parabolas cross 0.41 eV up, which is the classical barrier to capture without light. Any error in DD-RSH-CAM's gap passes into these energies. Stiff modes rule the phonons' mean energy, so the Huang–Rhys factor is a lower bound. This hybrid's light wasn't checked against measurement.", "No run was made at a positive charge, since the search stops where PBEsol shows no level of the defect's own for more holes, so such a state isn't ruled out.", "The charge −1 is stable by only 0.01 eV, which is within this method's error, so it may not be stable at all. In our tests on nine oxides of Zn, Cd or main-group metals, DD-RSH-CAM's gap was always wider than the measured one, by 0.7 eV on average. So this gap may be too wide, and levels may lie nearer one edge or both than is given.", "Another form of this crystal is 1 meV per atom lower, so this one may be unstable to a distortion that this supercell can't hold."]}, "run_times": {"this_property": ["Our DFT code, r²SCAN DFPT permittivity and Born charges with their ground state (12 atoms, 75 k-points, 75-point k-mesh for the density and further k-points of its own for the field's response): 7 s on 16 vCPUs (AMD EPYC).", "Our DFT code, RPA@r²SCAN dielectric matrix at one q-point with its ground state (12 atoms, 4 k-points, 754 empty bands, 150 eV screening cutoff): 12 s on 16 vCPUs (AMD EPYC).", "Our DFT code, DD-RSH-CAM single point (12 atoms, 32 k-points): 20 s on 16 vCPUs (AMD EPYC).", "Our DFT code, DD-RSH-CAM's screened stand-in single point with band energies (12 atoms, 32 k-points, bands at 2 k-points): 33 s on 16 vCPUs (AMD EPYC).", "Our DFT code, r²SCAN single point (12 atoms, 75 k-points): 4 s on 4 vCPUs (AMD EPYC).", "Our DFT code, HSE06 single point with band energies (12 atoms, 32 k-points, bands at 2 k-points): 31 s on 16 vCPUs (Intel Xeon).", "Our DFT code, r²SCAN single point with band energies (12 atoms, 108 k-points, bands at 4 k-points): 9 s on 4 vCPUs (Intel Xeon).", "Our DFT code, r²SCAN DFPT Γ-point phonons, permittivity and Born charges with their ground state (12 atoms, 75 k-points, 75-point k-mesh for the density and further k-points of its own for the field's response): 18 s on 16 vCPUs (AMD EPYC).", "pydefect, finite-size charge corrections, 11 runs: 2 to 3 s each on 4 vCPUs (AMD EPYC), summing to 25 s.", "Its runs, timed or not, include those on the perfect crystal, and the semilocal search for the defect's structures."]}}